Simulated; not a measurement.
{"formula": "Cu3AsSe2S2", "space_group": "Fmm2", "property": "plasma frequency and Fermi velocity", "method": {"name": "r²SCAN", "program": "The DFT code and BoltzTraP2 26.3.1", "known_error": "In our tests on 28 metals, its plasma frequencies missed the measured ones by 13% in the median and were mostly too high, most of all in the magnets Fe and FeSn, at 1.7 and 2.6 times the measured."}, "notes": ["BoltzTraP2 interpolated the bands from 550 irreducible k-points. The sums over the Fermi surface are at 300 K, without spin–orbit coupling. The plasma frequency is Drude's, unscreened. All electrons are taken to have one mean free path λ, which isn't calculated. Correlations that make electrons heavier are left out.", "The remaining notes are on the crystal's structure and ground state.", "r²SCAN puts Cu's and Ag's filled d levels too high, so such a compound's gap is typically 0.6 to 1.1 eV too narrow, and can close."], "caution": "Some of these results are doubtful; see the notes after them.", "values": {"plasma_frequency_eV": 1.3, "rms_fermi_velocity_1e5_m_per_s": 2.9, "resistivity_times_mean_free_path_1e-16_ohm_m2": 88.6, "lowest_plasma_frequency_eV": 1.23, "highest_plasma_frequency_eV": 1.4, "resistivity_times_mean_free_path_along_best_axis_1e-16_ohm_m2": 77.0, "resistivity_times_mean_free_path_along_worst_axis_1e-16_ohm_m2": 99.7}, "structure": {"cell": {"a": 7.592, "b": 7.703, "c": 10.787}, "sites": [["Cu", "4a", 0, 0, 0], ["Cu", "8b", 0.25, 0.25, 0.2241], ["As", "4a", 0, 0, 0.4894], ["Se", "8c", 0, 0.245, 0.8598], ["S", "8d", 0.2529, 0, 0.1151]], "relaxed_in": "r²SCAN", "starting_structure": "a calculated one from the Open Quantum Materials Database"}, "ground_state": {"method": "r²SCAN", "program": "dft", "energy_above_hull_meV_per_atom": 28, "magnetic_order": "none"}, "notes_on_the_results": {"notes": ["The plasma frequency is 1.40 eV along a, 1.26 along b and 1.23 along c, with a root mean square of 1.30.", "The resistivity times λ is 77.0 × 10⁻¹⁶ Ω m² along a, 92.2 along c and 99.7 along b, with a harmonic mean of 88.6.", "In this method it has few carriers, whose number rests on a slight overlap of the bands, so these figures are only rough."]}, "run_times": {"this_property": ["r²SCAN single point with band energies (8 atoms, 288 k-points, bands at 86 k-points): 27 s on 4 vCPUs (AMD EPYC).", "r²SCAN single point with band energies, 4 runs (8 atoms, 288 k-points): from 17 s (bands at 251 k-points) to 20 s (bands at 320 k-points) on 16 vCPUs, summing to 74 s.", "BoltzTraP2, band interpolation and Boltzmann transport, 3 runs (8 atoms, 4 bands): from 3 s (86 irreducible k-points) to 4 s (550 irreducible k-points) on 4 vCPUs (AMD EPYC), summing to 10 s.", "Together these used 22 vCPU-minutes."]}}